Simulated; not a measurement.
{"formula": "ScCu3Zn2", "space_group": "P6_3/mmc", "property": "orbital make-up of the electronic states", "method": {"name": "r²SCAN, with Löwdin's projections of the states", "program": "our DFT code", "known_error": "In our tests on 61 crystals, our DFT code and VASP agreed within 0.05 eV on a centre and 1 point on a share nine times in ten, but another choice of orbitals often changes a share by 10 to 60% of itself, and typically moves a centre by 0.1 eV, or by 0.3 for an early metal's d and 0.7 for a metal's p."}, "notes": ["Our DFT code projects the states on free atoms' orbitals, made orthogonal by Löwdin's method, and our own script averages over energy, so counts and shares are approximate.", "A shell's centre is the mean energy of the middle 80% of its filled states, over all its element's atoms, and its marks are the means around their 10% and 90% points. Its count includes its share of the bonds, so a formally empty shell has one too.", "In our tests against measurement (in arXiv:1505.05245 and arXiv:2007.11150), r²SCAN put the d states of Zn and Cd 1.6 to 3.2 eV too high.", "Energies are from the Fermi level, and states are counted down to −12 eV, or −17 for Sc 3d and Zn 3d. A shell may have gaps between its marks, so its centre is a mean and needn't be a level. Weight in a distant band can pull a mark far out, and the centre too.", "Densities of states are of both spins, and are converged to about 5%, except beside narrow peaks and in dips. Those at the Fermi level are averaged over about 0.1 eV, so beside a steep edge they take in its tail.", "The d shell of Sc is wide enough to take in part of the neighbours' states, so its weight in the filled states and at the Fermi level can be too high."], "caution": "Some of these results are doubtful; see the notes after them.", "values": {"filled_shells": {"Sc 3d": {"electrons_per_atom": 2.0, "centre_eV": -2.09, "lower_mark_eV": -5.1, "upper_mark_eV": -0.2}, "Cu 3d": {"electrons_per_atom": 9.8, "centre_eV": -3.35, "lower_mark_eV": -4.3, "upper_mark_eV": -2.6}, "Zn 3d": {"electrons_per_atom": 10.0, "centre_eV": -7.49, "lower_mark_eV": -7.7, "upper_mark_eV": -7.0}}, "states_at_the_fermi_level_per_eV_per_atom": 0.5, "mean_states_per_eV_per_atom_in_ranges_from_the_fermi_level": {"−1.5 to 0 eV": 0.41, "−0.3 to 0 eV": 0.42, "0 to 0.3 eV": 0.53, "0 to 1.5 eV": 0.41}, "shares_at_the_fermi_level_percent": {"Sc 3d": 41, "Cu 3d": 11, "Zn 3d": 1, "the rest": 48}, "states_at_the_fermi_level_per_eV_per_atom_of_its_element": {"Sc 3d": 1.22, "Cu 3d": 0.11, "Zn 3d": 0.01}}, "structure": {"cell": {"a": 4.144, "c": 11.467}, "sites": [["Sc", "2b", 0, 0, 0.25], ["Cu", "2a", 0, 0, 0], ["Cu", "4f", "1/3", "2/3", 0.1343], ["Zn", "4f", "1/3", "2/3", 0.5834]], "relaxed_in": "r²SCAN", "starting_structure": "a calculated one from the Alexandria database"}, "ground_state": {"method": "r²SCAN", "program": "our DFT code", "energy_above_hull_meV_per_atom": 52, "magnetic_order": "none"}, "notes_on_the_results": {"notes": ["Within 1.5 eV of the Fermi level the density of states, per eV and atom and averaged over about 0.1 eV, is highest (0.55) at +0.10 eV. Within 1.5 eV of the Fermi level it is lowest (0.31) at +1.45 eV.", "The rest of the states lies in shells that aren't named, such as most elements' outer s, or in no orbital, as between the atoms. At the Fermi level it is so large that the named shells are a poor description. Most metals' empty p shells aren't projected on, so their neighbours' counts and shares take in part of that weight."]}, "run_times": {"this_property": ["Our DFT code, r²SCAN single point with density of states (12 atoms, 300 k-points, 1,944-point k-mesh for the density of states): 17 s on 16 vCPUs (AMD EPYC)."]}}